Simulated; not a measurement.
{"formula": "MnIn2Se2S2", "space_group": "R3m", "property": "band gap", "method": {"name": "HSE06, without phonons or spin–orbit coupling", "program": "dft", "known_error": "In our tests on eight chalcogenides of divalent manganese, HSE06 missed the measured gap by 0.3 eV on average, and was about 1 eV too narrow in the one oxide."}, "notes": ["Whether the gap is direct is judged in the zone of the magnetic cell, which is twice as large as the crystal's primitive cell and folds its bands.", "HSE06 can hold up moments and open a false gap in a compound that is really a metal, as many with one d electron or a mixed valence are.", "HSE06 with spin–orbit coupling isn't set up here for magnets.", "Spin–orbit coupling, which is left out, may change this gap.", "The remaining notes are on the crystal's structure and ground state.", "r²SCAN+rVV10 can give a metal moments that are too large, or that the real one lacks, and can choose the wrong order."], "caution": "The crystal's structure or ground state is in some doubt; see the notes after the results.", "values": {"band_gap_eV": 0.06, "gap_type": "direct", "least_direct_gap_eV": 0.06, "band_gap_with_spin_orbit_eV": null}, "structure": {"cell": {"a": 3.981, "c": 37.87}, "sites": [["Mn", "3a", 0, 0, 0], ["In", "3a", 0, 0, 0.2354], ["In", "3a", 0, 0, 0.4651], ["Se", "3a", 0, 0, 0.1], ["Se", "3a", 0, 0, 0.3566], ["S", "3a", 0, 0, 0.5301], ["S", "3a", 0, 0, 0.9349]], "relaxed_in": "r²SCAN+rVV10", "starting_structure": "a calculated one from the Alexandria database"}, "ground_state": {"method": "r²SCAN+rVV10", "program": "dft", "energy_above_hull_meV_per_atom": 91, "band_gap_eV": 0.0, "magnetic_order": "antiferromagnetic"}, "notes_on_the_results": {"notes": ["The remaining notes are on the crystal's structure and ground state.", "Another structure of this formula, one from the Materials Project in space group R3m too but with its atoms arranged differently, lies 11 meV per atom below the crystal.", "A non-collinear magnetic order, of which none was calculated, is likely to be lower.", "In its magnetic order, a distortion strains the crystal by up to 0.6% and shifts atoms by up to 0.04 Å, which is averaged out in the structure that is given.", "The ground state's bands, in r²SCAN+rVV10, touch or overlap only slightly, and that functional can close a real gap."]}, "run_times": {"this_property": ["HSE06 single point with band energies, 3 runs (14 atoms, 49 k-points, spin-polarised): from 59 s to 4.5 min (both of those: bands at 5 k-points) on 16 vCPUs, summing to 8.2 min.", "HSE06 single point with band energies (14 atoms, 49 k-points, bands at 7 k-points, spin-polarised): 71 s on 32 vCPUs (Intel Xeon).", "PBEsol+U single point, 2 runs (14 atoms, 15 k-points, spin-polarised): 11 to 16 s each on 4 vCPUs (Intel Xeon).", "PBEsol+U search for the lowest filling of the orbitals (14 atoms, 15 k-points, spin-polarised, light settings): 45 s on 4 vCPUs (Intel Xeon).", "Together these used 2.9 vCPU-hours."]}}